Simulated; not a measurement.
{"formula": "SnNb3O6", "space_group": "P6_3/mcm", "property": "electric field gradients and quadrupole couplings", "method": {"name": "r²SCAN", "program": "dft", "known_error": "In our tests on 74 crystals, 83 quadrupole couplings of various elements lay typically 10% from the measured ones, and within 25% four times in five, though small ones can be far off."}, "notes": ["The gradients are for atoms at rest. Vzz is the tensor's principal value of largest size. A coupling is the size of eQVzz/h, for the isotope's tabulated quadrupole moment Q (Stone, IAEA, INDC(NDS)-0833, 2021). A site's number counts its element's sites in the structure's order.", "Spin–orbit coupling is left out, which can move the gradients at and beside Sn. In our tests it moved some heavy elements' by next to nothing, and Bi's in Bi₂Se₃ by over half."], "caution": "Some of these results are doubtful; see the notes after them.", "structure": {"cell": {"a": 5.088, "c": 12.616}, "sites": [["Sn", "2b", 0, 0, 0], ["Nb", "2a", 0, 0, 0.25], ["Nb", "4c", "1/3", "2/3", 0.25], ["O", "12k", 0.3296, 0, 0.1511]], "relaxed_in": "r²SCAN", "starting_structure": "a guess, made by putting other elements into a known structure and scaling its cell"}, "values": {"sites": {"Sn": {"Vzz_1e21_V_per_m2": -9.43, "asymmetry": 0.0}, "Nb1": {"Vzz_1e21_V_per_m2": 2.2, "asymmetry": 0.0, "Vzz_axis": "along c", "isotope": "93Nb", "quadrupole_coupling_size_MHz": 17.0, "highest_NQR_line_MHz": 2.83}, "Nb2": {"Vzz_1e21_V_per_m2": 5.64, "asymmetry": 0.0, "Vzz_axis": "along c", "isotope": "93Nb", "quadrupole_coupling_size_MHz": 43.6, "highest_NQR_line_MHz": 7.27}, "O": {"Vzz_1e21_V_per_m2": 2.09, "asymmetry": 0.95, "isotope": "17O", "quadrupole_coupling_size_MHz": 1.29, "highest_NQR_line_MHz": 0.345}}}, "ground_state": {"method": "r²SCAN", "program": "dft", "energy_above_hull_meV_per_atom": 202, "magnetic_order": "none"}, "notes_on_the_results": {"notes": ["By Löwdin's projections, Nb1's d orbitals hold 3.63 electrons, and dxy + dx²−y² − (dxz + dyz)/2 − dz² is +0.16, with z along the axis of Vzz; Nb2's d orbitals hold 3.60 electrons, and dxy + dx²−y² − (dxz + dyz)/2 − dz² is +0.34, with z along the axis of Vzz. These counts move charge from anions to cations, so they compare only between sites with like neighbours, and to about 0.03 electron. A positive imbalance makes Vzz more positive, but uneven p orbitals, which aren't counted, often outweigh it.", "At Sn and O, a coarser mesh of k-points may change the gradient by up to a quarter, or by 0.04 × 10²¹ V/m² where it is small.", "Where the asymmetry is near 1, Vzz's sign and axis say little."]}, "run_times": {"this_property": ["r²SCAN single point with electric field gradients, 2 runs (20 atoms): 7 s (400 k-points) and 10 s (845 k-points) on 16 vCPUs (AMD EPYC).", "r²SCAN single point (20 atoms, 400 k-points): 8 s on 16 vCPUs (AMD EPYC).", "Together these used 6.7 vCPU-minutes."]}}